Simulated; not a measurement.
{"formula": "Mn(BH4)2", "space_group": "I4_1/acd", "property": "magnetic ordering temperature, exchange couplings and magnons", "method": {"name": "r²SCAN linear response, with a classical Monte Carlo", "program": "The DFT code and UppASD 6.0.2", "known_error": "On insulators it came within a fifth of the measured ordering temperature for 10 of 16 in our first test, but within a quarter for only 3 of 11 in a second, where it gave 0.5 to 5 times the measured one."}, "notes": ["These values belong to the calculated collinear order, which may well not be the real one, and another order would have others.", "The spins are turned slightly, with all the electrons free to relax, and the energy is mapped on E = −Σ J e·e over pairs of unit vectors, so a positive J favours parallel spins.", "The magnons are from linear spin-wave theory without anisotropy.", "The response is on a k-mesh of 64 points, with 452 empty bands and a smearing of 0.05 eV.", "The Curie–Weiss temperature is much rougher than an ordering temperature, and can have the wrong sign where couplings compete.", "A coupling's neighbours are the number of such pairs that an atom of its first site has, on average.", "With the same couplings, quantum spins S would have mean-field and Curie–Weiss temperatures (S + 1)/S times as large as these classical ones.", "For Cr, Mn, Fe and Ni, r²SCAN's couplings are about 1.1 to 1.7 times too strong (judging by Alaei et al., arXiv:2504.15764). Classical spins order too low, which partly hides that in the temperature.", "The remaining notes are on the crystal's structure and ground state.", "r²SCAN can choose the wrong magnetic order, or give one to a crystal that really has none."], "caution": "The crystal's structure or ground state is in some doubt; see the notes after the results.", "values": {"neel_temperature_K": 100, "mean_field_temperature_K": 158, "curie_weiss_temperature_K": -179, "model_keeps_the_order": true, "magnon_bandwidth_meV": 16, "fastest_magnon_speed_km_per_s": 7.8, "mean_spins_with_what_they_induce_μB": {"Mn": 4.95}, "chief_couplings": [{"pair": "Mn–Mn", "distance_Å": 4.87, "neighbours": 4, "spins": "opposed", "J_meV": -10.3}, {"pair": "Mn–Mn", "distance_Å": 4.87, "neighbours": 4, "spins": "parallel", "J_meV": -0.5}, {"pair": "Mn–Mn", "distance_Å": 5.42, "neighbours": 4, "spins": "opposed", "J_meV": -0.35}, {"pair": "Mn–Mn", "distance_Å": 6.01, "neighbours": 2, "spins": "opposed", "J_meV": -0.38}]}, "structure": {"origin_choice": 2, "cell": {"a": 7.661, "c": 12.021}, "sites": [["Mn", "8a", 0, 0.25, 0.375], ["B", "16e", 0.0209, 0, 0.25], ["H", "32g", 0.0748, 0.0073, 0.8317], ["H", "32g", 0.1149, 0.1275, 0.2376]], "relaxed_in": "r²SCAN", "starting_structure": "a calculated one from the Materials Project"}, "ground_state": {"method": "r²SCAN", "program": "dft", "energy_above_hull_meV_per_atom": 0, "magnetic_order": "antiferromagnetic"}, "notes_on_the_results": {"notes": ["In this calculation it is an insulator.", "All of one atom's couplings add up to: Mn +40.8 meV. In such a sum each counts as positive where it favours this order. The model fades them out between 7 and 14 Å, and each sum is of the faded ones, though the chief couplings are given whole. In the model, parallel spins lie 43 meV per spin above this order, with the structure held.", "In the model this order is stable against every small turn, so no spiral, canting or other order lies lower.", "The remaining notes are on the crystal's structure and ground state.", "The crystal's relaxation began in space group Fddd with 44 atoms in the primitive cell, and ended within 0.03 Å of the higher symmetry of space group I4_1/acd.", "Without a U, the gap in r²SCAN of a compound with moments on an open d shell can be several times too narrow."]}, "run_times": {"this_property": ["r²SCAN single point (44 atoms, 4×4×4 k-mesh, spin-polarised, light settings): 7 s on 16 vCPUs (AMD EPYC).", "r²SCAN single point with exchange couplings (44 atoms, 4×4×4 k-mesh, spin-polarised): 8.7 min on 16 vCPUs (Intel Xeon).", "UppASD, classical Heisenberg Monte Carlo temperature scan with the model's ground state and spin waves (4 spins and 256 couplings per cell, supercells of some thousands of spins): 15 s on 16 vCPUs (Intel Xeon).", "Together these used 2.4 vCPU-hours."]}}